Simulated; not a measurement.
{"formula": "PbMnInBr5", "space_group": "C2/c", "property": "altermagnetism and spin splitting", "method": {"name": "r²SCAN+U+rVV10 (U = 1.7 eV on Mn)", "program": "dft", "known_error": "Its classing of a given order agreed with a second analysis for all 137 antiferromagnets in our tests, so it is as sure as the calculated order and structure."}, "notes": ["These values belong to the calculated collinear order, which may well not be the real one, and another order would have others.", "The values leave out spin–orbit coupling.", "The remaining notes are on the crystal's structure and ground state.", "In our tests on five chlorides and bromides, the gap in r²SCAN with a U was up to 1.5 eV too narrow.", "With spin–orbit coupling a gap in r²SCAN+U+rVV10 is usually too narrow, so it needn't be nearer the real one than the gap without.", "r²SCAN+U+rVV10 can choose the wrong magnetic order, or give one to a crystal that really has none."], "structure": {"cell": {"a": 9.375, "b": 12.77, "c": 10.219, "beta": 112.75}, "sites": [["Pb", "4a", 0, 0, 0], ["Mn", "4e", 0, 0.3199, 0.25], ["In", "4e", 0, 0.6464, 0.25], ["Br", "4e", 0, 0.888, 0.25], ["Br", "8f", 0.1377, 0.2094, 0.1321], ["Br", "8f", 0.1733, 0.4286, 0.4574]], "relaxed_in": "r²SCAN+U+rVV10 (U = 1.7 eV on Mn)", "starting_structure": "a calculated one from the Alexandria database"}, "values": {"is_altermagnet": false, "largest_spin_moment_within_a_sphere_μB": 4.43}, "ground_state": {"method": "r²SCAN+U+rVV10", "program": "dft", "energy_above_hull_meV_per_atom": 87, "magnetic_order": "antiferromagnetic"}, "notes_on_the_results": {"notes": ["In the calculated order, spins are opposed in all of the Mn–Mn pairs at 5.72 Å and in all at 6.87 Å. The real crystal's pattern can be another.", "It isn't an altermagnet, since an inversion takes one spin's atoms to the other's, which makes the two spins' bands the same at every k-point. None of the orders that were searched is one."]}}